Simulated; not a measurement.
{"formula": "Mn5Ge2", "space_group": "Ibam", "property": "Bader charges", "method": {"name": "r²SCAN, with Bader's analysis of the density", "program": "our DFT code", "known_error": "In our tests on over 100 crystals, our DFT code's and VASP's mean charges of an element differed by 0.01 e in the median, and by about 0.3 e at most, in perchlorates, where our DFT code's match a calculation with all the electrons."}, "notes": ["Sites are numbered by element in the order of the structure's list, and are given only where an element's atoms differ by 0.05 e or more.", "A Bader charge is not an oxidation state: in a salt it's usually smaller, and in an alloy it also counts how the atoms share the space.", "Our own script averages the atoms' charges, and gives any maximum of the density on a bond between two like atoms of a non-metal or metalloid to those atoms.", "Electrons between the atoms, as in an electride, count as an atom's unless the density has a maximum there.", "The remaining notes are on the crystal's structure and ground state.", "r²SCAN can give a metal moments that are too large, or that the real one lacks, and can choose the wrong order.", "r²SCAN's large moments on Mn made several metals' volumes over 5% too large in our tests."], "caution": "The crystal's structure or ground state is in some doubt; see the notes after the results.", "values": {"mean_charges_e": {"Mn": 0.42, "Ge": -1.04}, "charges_of_unlike_sites_e": {"Mn1": 0.26, "Mn2": 0.38, "Mn3": 0.53}, "mean_basin_volumes_Å3": {"Mn": 12.7, "Ge": 19.2}}, "structure": {"cell": {"a": 6.264, "b": 12.098, "c": 5.38}, "sites": [["Mn", "4a", 0, 0, 0.25], ["Mn", "8g", 0, 0.2313, 0.25], ["Mn", "8j", 0.1833, 0.4038, 0], ["Ge", "8j", 0.2243, 0.6186, 0]], "relaxed_in": "r²SCAN", "starting_structure": "a calculated one from the Materials Project"}, "ground_state": {"method": "r²SCAN", "program": "our DFT code", "energy_above_hull_meV_per_atom": 0, "magnetic_order": "ferrimagnetic"}, "notes_on_the_results": {"notes": ["The remaining notes are on the crystal's structure and ground state.", "Learned potentials relaxed some other structures of this formula and put them higher, and DFT didn't calculate them, so one may still be lower."]}, "run_times": {"this_property": ["Our DFT code, r²SCAN single point with Bader charges (14 atoms, 432 k-points, spin-polarised): 26 s on 16 vCPUs (AMD EPYC)."]}}